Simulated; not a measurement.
{"formula": "Y2GeBr2", "space_group": "R-3m", "property": "band gap", "method": {"name": "HSE06, without phonons or spin–orbit coupling, but for the values that name the coupling", "program": "dft", "known_error": "In our tests on 27 semiconductors to which it gave under 1 eV, HSE06 missed the measured gap by 0.2 eV on average."}, "notes": ["In our tests on 16 gaps under 4 eV, HSE06 with the coupling was 0.2 eV narrower than measured on average, and it can be 1 eV narrower in an ionic crystal.", "Coordinates of k are in the reciprocal axes of the conventional cell."], "values": {"band_gap_eV": 0.56, "gap_type": "indirect", "valence_top_at": "Γ", "conduction_bottom_at": "zone-boundary point k = (0, 0.5, 1)", "least_direct_gap_eV": 1.03, "least_direct_gap_at": "zone-boundary point k = (0.5, 0, 0.5)", "band_gap_with_spin_orbit_eV": 0.5}, "structure": {"cell": {"a": 4.116, "c": 29.314}, "sites": [["Y", "6c", 0, 0, 0.3876], ["Ge", "3a", 0, 0, 0], ["Br", "6c", 0, 0, 0.2194]], "relaxed_in": "r²SCAN+rVV10", "starting_structure": "a calculated one, made by putting other elements into a structure from the Materials Project or the Crystallography Open Database and relaxing it with the learned potential PET-OMat"}, "ground_state": {"method": "r²SCAN+rVV10", "program": "dft", "energy_above_hull_meV_per_atom": 0, "band_gap_eV": 0.36, "magnetic_order": "none"}, "notes_on_the_results": {"notes": ["The gap with spin–orbit coupling is HSE06's, less the 0.06 eV that the coupling takes from the gap in r²SCAN on this structure."]}, "run_times": {"this_property": ["HSE06 single point with band energies (5 atoms, 121 k-points, bands at 3 k-points): 14 s on 16 vCPUs (AMD EPYC).", "r²SCAN single point, 2 runs (5 atoms): 4 s (100 k-points) and 4 s (338 k-points) on 4 vCPUs (AMD EPYC).", "r²SCAN single point with band energies, 2 runs (5 atoms, 200 k-points): 4 s (bands at 20 k-points) and 6 s (bands at 105 k-points) on 4 vCPUs (AMD EPYC).", "r²SCAN+SOC single point with band energies (5 atoms, 121 k-points, with a search for the band edges over many further k-points): 8 s on 16 vCPUs (AMD EPYC).", "Together these used 7.1 vCPU-minutes.", "Of these, the runs added for a study of the band edges with spin–orbit coupling (methods run: r²SCAN, r²SCAN+SOC) used 3.3 vCPU-minutes.", "A calculation may also rest on runs that weren't added for it."]}}